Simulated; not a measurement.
{"formula": "CsK2MgF5", "space_group": "Immm", "property": "orbital make-up of the electronic states", "method": {"name": "r²SCAN, with Löwdin's projections of the states", "program": "our DFT code", "known_error": "In our tests on 61 crystals, our DFT code and VASP agreed within 0.05 eV on a centre and 1 point on a share nine times in ten, but another choice of orbitals often changes a share by 10 to 60% of itself, and typically moves a centre by 0.1 eV, or by 0.3 for an early metal's d and 0.7 for a metal's p."}, "notes": ["Our DFT code projects the states on free atoms' orbitals, made orthogonal by Löwdin's method, and our own script averages over energy, so counts and shares are approximate.", "A shell's centre is the mean energy of the middle 80% of its filled states, over all its element's atoms, and its marks are the means around their 10% and 90% points. Its count includes its share of the bonds, so a formally empty shell has one too.", "What a shell has below the lowest energy that is counted, as in the 2s bands of N, O and F, is left out, so its count can be short.", "Energies are from the valence-band top, and states are counted down to −12 eV, or −17 for Cs 5p and K 3p. A shell may have gaps between its marks, so its centre is a mean and needn't be a level. Weight in a distant band can pull a mark far out, and the centre too.", "The shares of the highest filled and the lowest empty state are means over any states that are degenerate with them. Those within 0.3 eV can differ, since a flatter band nearby can outweigh that state.", "The empty d shell of Cs isn't projected on, so the other atoms' shares take in part of that weight.", "These states are calculated without spin–orbit coupling, which would split Cs 5p.", "The remaining notes are on the crystal's structure and ground state.", "The gap of a halide in r²SCAN is typically 25 to 35% too narrow, by our tests."], "caution": "Some of these results are doubtful; see the notes after them.", "structure": {"cell": {"a": 4.041, "b": 6.372, "c": 12.02}, "sites": [["Cs", "2a", 0, 0, 0], ["K", "4j", 0.5, 0, 0.2818], ["Mg", "2c", 0.5, 0.5, 0], ["F", "2d", 0.5, 0, 0.5], ["F", "8l", 0, 0.2166, 0.378]], "relaxed_in": "r²SCAN", "starting_structure": "a calculated one from the Alexandria database"}, "values": {"filled_shells": {"Cs 5p": {"electrons_per_atom": 5.9, "centre_eV": -4.71, "lower_mark_eV": -5.0, "upper_mark_eV": -3.5}, "K 3p": {"electrons_per_atom": 6.0, "centre_eV": -9.74, "lower_mark_eV": -9.8, "upper_mark_eV": -9.6}, "F 2p": {"electrons_per_atom": 5.8, "centre_eV": -0.78, "lower_mark_eV": -1.9, "upper_mark_eV": -0.1}}, "shares_within_0.3_eV_of_the_valence_band_top_percent": {"F 2p": 97, "the rest": 3}, "shares_within_0.3_eV_of_the_conduction_band_bottom_percent": {"F 2p": 2, "the rest": 98}, "shares_of_the_highest_filled_state_percent": {"F 2p": 95, "the rest": 5}, "shares_of_the_lowest_empty_state_percent": {"F 2p": 1, "the rest": 99}}, "ground_state": {"method": "r²SCAN", "program": "our DFT code", "energy_above_hull_meV_per_atom": 5, "magnetic_order": "none"}, "notes_on_the_results": {"notes": ["The highest energy at which Cs 5p holds most of the states is −4.15 eV, and the next band begins 1.30 eV above that. The highest energy at which K 3p holds most of the states is −9.60 eV, and the next band begins 4.45 eV above that.", "The rest of the states lies in shells that aren't named, such as most elements' outer s, or in no orbital, as between the atoms. At the conduction-band bottom it is so large that the named shells are a poor description. Most metals' empty p shells aren't projected on, so their neighbours' counts and shares take in part of that weight."]}, "run_times": {"this_property": ["Our DFT code, r²SCAN single point with density of states (9 atoms, 7×7×7 k-mesh, 15×15×15 k-mesh for the density of states): 27 s on 16 vCPUs (Intel Xeon)."]}}